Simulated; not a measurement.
{"material": "amorphous Sb₁₁Ga₁₀S₇₉", "family": "chalcogenide glasses", "design": {"Ge": 0, "As": 0, "Sb": 11, "Si": 0, "Ga": 10, "chalcogens": {"S": 100}}, "nominal_atomic_percent": {"Sb": 11, "Ga": 10, "S": 79.0}, "method": "One small cell of this glass, which a learned potential quenched from the melt. r²SCAN-D3 in the DFT code relaxed the atoms without spin, in a cell whose volume the potential had set, and HSE06 was run on the result. A gap lies between a cell's highest filled and lowest empty levels at Γ. The gap without tail states leaves about four orbitals per hundred atoms out of each band. The formation energy is from the elements' crystals, with no correction. The quench is many orders of magnitude faster than any real melt's, and the glass has no hydrogen or pores, so a deposited film may be denser or lighter. This composition may crystallise or unmix when it is really melted. In tests r²SCAN-D3 lowered the potential's resting cells by 20 to 75 meV/atom, so the potential's structures are approximate. No glass with Sb and without Ge was compared with measurements. In such selenides this potential has given Sb four Se at 2.72 Å, where measured Ge–Ga–Sb–Se glasses have three at 2.58 Å, so this network may be its artefact.", "check_against_measurements": "None of these values has been checked against measurements.", "atoms_in_the_cell": {"Ga": 8, "S": 65, "Sb": 10}, "shows_crystalline_order": false, "formation_energy_ev_per_atom": -0.147, "relaxation": {"converged": true, "steps": 24, "energy_change_ev": -2.276, "largest_force_left_ev_per_angstrom": 0.031}, "structure_from_the_learned_potential": {"cubic_cell_side_angstrom": 12.959, "positions_angstrom": {"Ga": [[3.812, 11.305, 9.734], [9.045, 10.205, 4.981], [9.876, 7.083, 3.632], [7.539, 12.736, 3.518], [1.309, 4.428, 0.386], [2.762, 5.047, 3.905], [4.835, 4.725, 1.152], [5.156, 12.246, 0.982]], "S": [[12.862, 7.447, 9.377], [11.899, 10.855, 2.387], [6.024, 11.139, 4.323], [5.727, 5.947, 2.87], [8.274, 6.584, 8.727], [5.685, 12.133, 10.742], [6.507, 3.328, 7.133], [9.155, 4.112, 5.156], [1.19, 11.847, 11.501], [11.766, 9.172, 1.207], [1.163, 9.858, 11.06], [9.542, 12.296, 4.384], [11.838, 5.921, 3.163], [7.107, 9.444, 3.942], [6.404, 9.028, 10.214], [12.48, 3.336, 1.279], [7.251, 2.974, 10.265], [9.782, 10.15, 8.37], [9.72, 11.925, 9.388], [10.566, 12.156, 12.619], [8.552, 7.224, 1.798], [8.543, 6.051, 5.251], [3.122, 9.343, 10.689], [3.327, 6.212, 7.486], [12.234, 11.217, 5.875], [4.892, 0.535, 12.051], [6.273, 3.09, 0.544], [1.812, 7.123, 3.763], [6.558, 1.754, 3.942], [4.952, 5.008, 4.529], [1.041, 0.959, 7.08], [8.159, 10.306, 7.124], [2.151, 0.097, 1.695], [2.729, 8.171, 7.367], [4.772, 6.13, 8.896], [11.766, 2.094, 4.441], [2.483, 10.272, 3.973], [5.496, 12.533, 7.272], [11.826, 12.546, 1.203], [4.376, 6.157, 12.388], [3.372, 8.46, 3.96], [7.634, 2.185, 8.421], [2.884, 3.741, 1.968], [4.294, 10.904, 7.523], [2.063, 12.762, 9.898], [12.752, 5.414, 9.465], [1.691, 4.037, 5.636], [1.555, 3.292, 11.348], [11.18, 2.972, 7.932], [3.009, 7.261, 0.477], [1.095, 6.652, 0.046], [4.396, 10.138, 0.853], [11.618, 12.67, 9.334], [4.593, 2.686, 7.463], [10.342, 2.546, 11.339], [3.981, 0.442, 2.558], [7.394, 11.999, 1.312], [11.158, 4.829, 1.544], [10.773, 8.826, 4.69], [9.034, 3.95, 10.773], [9.512, 1.782, 1.862], [9.857, 8.209, 11.488], [1.723, 4.76, 9.954], [4.364, 0.983, 6.348], [0.425, 10.364, 7.307]], "Sb": [[6.369, 7.933, 8.03], [9.322, 9.24, 0.675], [7.72, 7.104, 11.059], [8.709, 0.928, 12.69], [1.279, 1.771, 4.792], [11.612, 4.137, 5.846], [11.588, 0.65, 7.006], [0.302, 7.898, 6.946], [7.721, 3.321, 2.512], [2.113, 10.529, 1.484]]}}, "structure_relaxed_by_dft": {"cubic_cell_side_angstrom": 12.959, "positions_angstrom": {"Ga": [[4.063, 11.399, 9.616], [9.012, 10.147, 4.932], [9.904, 6.761, 3.865], [7.485, 12.676, 3.368], [1.132, 4.243, 0.512], [2.69, 5.265, 3.942], [4.672, 5.263, 1.103], [5.138, 12.526, 0.769]], "S": [[12.593, 7.275, 9.417], [11.749, 10.879, 2.346], [5.872, 11.019, 3.79], [5.348, 6.701, 2.76], [8.256, 6.503, 8.975], [5.941, 12.274, 10.56], [6.406, 3.702, 7.515], [9.108, 3.719, 5.278], [1.316, 11.649, 11.508], [12.008, 9.188, 1.207], [1.429, 9.683, 10.915], [9.347, 12.305, 4.479], [11.856, 5.485, 3.678], [7.018, 9.378, 4.074], [6.41, 9.176, 9.919], [12.676, 2.983, 1.8], [7.527, 3.096, 10.472], [9.805, 9.82, 8.366], [9.965, 11.796, 9.105], [10.642, 12.019, 12.388], [8.986, 6.719, 1.799], [8.661, 5.732, 5.491], [3.38, 9.35, 10.472], [3.125, 6.24, 7.692], [12.128, 11.343, 5.811], [5.245, 0.801, 11.825], [6.157, 3.755, 0.342], [1.594, 7.327, 3.759], [6.641, 1.79, 3.464], [4.885, 5.632, 4.456], [1.672, 0.813, 7.04], [8.206, 9.954, 7.146], [2.147, 0.143, 1.71], [2.538, 8.167, 7.331], [4.569, 6.264, 9.071], [11.973, 1.754, 4.907], [2.444, 10.406, 3.984], [5.722, 12.628, 6.895], [11.823, 12.493, 1.011], [3.856, 6.501, 12.336], [3.162, 8.56, 4.263], [7.825, 2.606, 8.477], [2.925, 4.062, 1.995], [4.403, 11.113, 7.381], [2.245, 12.755, 10.088], [12.626, 5.219, 9.251], [1.721, 4.098, 5.615], [1.131, 3.147, 11.462], [11.13, 2.315, 8.193], [2.373, 7.306, 0.553], [0.599, 6.415, 0.085], [4.351, 10.391, 0.614], [11.939, 12.106, 9.355], [4.631, 2.697, 7.752], [10.365, 2.959, 12.17], [4.04, 0.649, 2.424], [7.389, 11.928, 1.115], [11.247, 4.444, 1.982], [10.702, 8.72, 4.634], [9.102, 4.225, 11.19], [9.362, 2.033, 0.828], [9.639, 8.477, 11.608], [1.5, 4.432, 9.919], [4.695, 1.308, 6.217], [0.584, 10.294, 6.792]], "Sb": [[6.427, 7.755, 7.938], [9.535, 8.988, 1.051], [7.539, 7.354, 11.183], [8.392, 0.246, 12.241], [1.548, 1.846, 4.762], [11.399, 3.906, 6.126], [12.266, 0.474, 7.241], [0.06, 7.824, 6.987], [7.704, 3.585, 2.184], [2.102, 10.644, 1.43]]}}, "run_times": ["a learned potential's quench at 0.5 K/ps in LAMMPS, 4 melts to a run, 4 runs (400 atoms): 6,851 to 6,923 s each on 4 vCPUs (AMD EPYC).", "a learned potential's quench of 6 small cells in LAMMPS (78 atoms): 292 s on 4 vCPUs (AMD EPYC).", "r²SCAN-D3 relaxation, 6 runs (78 to 83 atoms): 116 to 448 s each on 16 vCPUs (AMD EPYC, Intel Xeon).", "r²SCAN-D3 single point, 6 runs (78 to 83 atoms): 8 to 14 s each on 16 vCPUs (AMD EPYC).", "HSE06 single point, 6 runs (78 to 83 atoms): 20 to 46 s each on 16 vCPUs (AMD EPYC, Intel Xeon)."]}